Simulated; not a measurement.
{"formula": "Rb2PaBr4Cl2", "space_group": "C2/m", "property": "refractive index and optical absorption", "method": {"name": "r²SCAN+rVV10 by independent particles, moved to HSE06's gap, without excitons, local fields, phonons or spin–orbit coupling", "program": "dft", "known_error": "We have no test on magnets, and in our tests on 54 other crystals with direct gaps over 1.2 eV, it missed the refractive index measured below the gap by 3% on average."}, "notes": ["Spin–orbit coupling, which is left out, splits a partly filled f shell, and may change the gap and this spectrum markedly.", "The onsets share the error of HSE06's gap. We have no test on such magnets, and in our tests on four magnetic dioxides of actinides HSE06 missed the measured gap by 0.3 eV on average.", "Coordinates of k are in the reciprocal axes of the conventional cell.", "The remaining notes are on the crystal's structure and ground state.", "Few compounds of Pa have been made, so a missing competing phase is likelier than usual.", "A partly filled 5f shell has several states in r²SCAN, and a calculation can end in one that is up to 0.1 eV per atom above the lowest, with another gap and another ranking of the magnetic orders.", "r²SCAN puts the filled 5f levels of protactinium too high and the empty ones too low, so the real gap may be much wider than r²SCAN's, as it was by 1.5 to 2 eV in our tests of three dioxides.", "With spin–orbit coupling a gap in r²SCAN+rVV10 is usually too narrow, so it needn't be nearer the real one than the gap without.", "r²SCAN+rVV10 can choose the wrong magnetic order, or give one to a crystal that really has none."], "caution": "Some of these results are doubtful; see the notes after them.", "structure": {"cell": {"a": 12.766, "b": 7.732, "c": 6.19, "beta": 95.55}, "sites": [["Rb", "4i", 0.3401, 0, 0.7221], ["Pa", "2a", 0, 0, 0], ["Br", "8j", 0.0999, 0.261, 0.7802], ["Cl", "4i", 0.1596, 0, 0.2971]], "relaxed_in": "r²SCAN+rVV10", "starting_structure": "a calculated one from the Alexandria database"}, "values": {"refractive_index_at_long_wavelengths": 1.72, "electronic_permittivity": 2.96, "refractive_index_at_589_nm": 1.75, "refractive_index_at_589_nm_by_polarisation": {"at 37° from c": 1.73, "at 32° from a": 1.75, "along b": 1.76}, "birefringence_at_long_wavelengths": 0.032, "birefringence_at_589_nm": 0.036, "abbe_number": 42, "onset_of_direct_absorption_at_1_per_μm_eV": 4.54, "onset_above_band_gap_eV": 1.22, "onset_of_direct_absorption_at_10_per_μm_eV": 6.29, "direct_absorption_at_589_nm_per_μm": 0, "efficiency_of_an_ideal_solar_cell_0.5_μm_thick_by_direct_absorption_percent": 0.1}, "ground_state": {"method": "r²SCAN+rVV10", "program": "dft", "energy_above_hull_meV_per_atom": 0, "magnetic_order": "ferromagnetic", "kind_of_order_is_decided_in_this_method": false}, "notes_on_the_results": {"notes": ["Every transition is moved up by 2.11 eV, which makes the least direct gap 3.32 eV, as in HSE06. That is also its band gap.", "The transition across r²SCAN+rVV10's least direct gap, at the zone-boundary point k = (0.5, 0.5, 0), is forbidden or nearly so: its Kane energy 2|p|²/m is under 0.01 eV. No transition at that point up to 3.0 eV higher has a mean Kane energy of 1 eV.", "Direct absorption that is under 1 per μm, but can still matter in a thick piece, begins at the least direct gap of 3.32 eV.", "Some polarisation reaches 1 per μm at 4.40 eV, and at 4.74 eV all of them do, a spread of 0.33 eV. The first polarisation lies at 41° from a and the last at 30° from c, 84° apart.", "Up to 10 eV, the mean ε₂, smoothed by 0.1 eV, has peaks of 0.28 at 4.9 eV, 1.7 at 6.7 eV and 3.7 at 8.2 eV.", "The shift exceeds the gap that it corrects, so the strength of the absorption near the edge is uncertain. Where that absorption is strong, the index is uncertain too, even at long wavelengths. In a magnet one shift for all transitions is crude, and those within an ion's own shell, which colour many such crystals, are missing. With Pa, spin–orbit coupling could lower the edge by anything from almost nothing to about 1.2 eV, and no value from this spectrum is corrected for that. If p, d or f levels of Pa form a band edge, spin–orbit coupling mixes them, which can brighten a weak or forbidden transition, though not one that parity forbids, and can shrink the spread between polarisations. r²SCAN+rVV10 misplaces the f levels of Pa, so the transitions from or to them are unreliable.", "The remaining notes are on the crystal's structure and ground state.", "The ground state's moments on protactinium are the spins alone, without the orbital moments that spin–orbit coupling brings. The real moments on protactinium, and their order, may be quite different, or they may vanish.", "The magnetic order is undecided, since the lowest states are too close to rank with confidence.", "The gap depends on the order: in r²SCAN+rVV10 and on the same k-points, another state, with opposed spins and no net moment, has a gap that is 0.06 eV wider."]}, "run_times": {"this_property": ["HSE06 single point with band energies, 2 runs (9 atoms, 36 k-points, bands at 4 k-points, spin-polarised): 2.0 to 3.2 min each on 16 vCPUs.", "PBEsol+U single point, 2 runs (9 atoms, 9 k-points, spin-polarised): 12 to 15 s each on 4 vCPUs (Intel Xeon).", "PBEsol+U search for the lowest filling of the orbitals (9 atoms, 9 k-points, spin-polarised, light settings): 18 s on 4 vCPUs (Intel Xeon).", "r²SCAN+rVV10 single point with independent-particle optics, 2 runs (9 atoms, 144 k-points, spin-polarised): 54 s (1 k-point for the optics, 28 empty bands) and 6.0 min (65 empty bands, k·p interpolation between the k-points) on 16 vCPUs (Intel Xeon).", "Together these used 3.3 vCPU-hours."]}}